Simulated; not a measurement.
{"formula": "TmAs", "space_group": "Fm-3m", "property": "relaxed structure and ground state", "method": {"name": "r²SCAN+D4", "program": "our DFT code", "in_general": "The crystal is relaxed with density functional theory in our DFT code, a plane-wave PAW code, using r²SCAN+D4, with spin. That is r²SCAN, a meta-GGA functional, with the D4 correction for dispersion forces. DFT starts from a learned potential's guess (PET-MAD or PET-OMat) where that lies near the starting structure, and from the starting structure too where the guess goes far. A few collinear magnetic orders are tried wherever a moment survives, and the relaxation keeps the starting symmetry unless such an order lowers it. All this is at 0 K, for perfectly ordered crystals, without zero-point energy, spin–orbit coupling or a Hubbard U. D4 adds an attraction between pairs of atoms, whose strength goes by their elements, their numbers of neighbours and their estimated charges, and a term for triples. For many elements the pairs' strength can change abruptly with the number of neighbours, which put steps of up to 40 meV per atom in the energies of their measured crystals as we scaled the cells. Such steps turned up with Be, Na, Mg, K, Ca, Cr, Mn, Fe, Co, Ni, Rb, Sr, Tc, Ru, Pd, In, Sn, Cs, Ba, Eu, Re, Os, Tl and Pb, though seldom with some of them. Smaller ones, of up to about 7 meV per atom, also turned up with some of the other elements, most often Mo and W.", "caveats": ["Holding 4f in the core leaves false steps in formation energy. Beyond La's own error against measurement, our sesquioxides in plain r²SCAN are bound too weakly by 0.4 eV for each Pr, 0.25 for Nd and 0.1 for Sm, and too strongly by up to 0.1 for Tb to Er and 0.2 for Tm.", "The steps are smaller in alloys. The energy above competing phases mostly cancels these steps. A frozen 4f shell overstates the lanthanides' contraction. In our r²SCAN tests against measured cells, insulators' volumes were typically 2% too large with Pr or Nd and 1 to 2% too small with Dy to Tm, against 0.5% too large with Y, La or Lu.", "Our PAW files hold the 4f electrons of Tm in the core, as those of a trivalent ion, so its 4f moments and levels are left out unless a method treats that shell by name."]}, "notes": ["Tm is calculated as trivalent, with its 4f electrons held in the core, so their moment and levels are left out. Its PAW file is pslibrary's, regenerated by Quantum ESPRESSO 7.5's atomic code with an added f projector that was set by agreement with VASP.", "Holding 4f in the core leaves false steps in formation energy. Beyond La's own error against measurement, our sesquioxides in plain r²SCAN are bound too weakly by 0.4 eV for each Pr, 0.25 for Nd and 0.1 for Sm, and too strongly by up to 0.1 for Tb to Er and 0.2 for Tm. Gd's and Lu's, with 4f in the valence, are 0.15 and 0.2 too weak on that scale. The steps are smaller in alloys. The energy above competing phases mostly cancels these steps. A frozen 4f shell overstates the lanthanides' contraction. In our r²SCAN tests against measured cells, insulators' volumes were typically 2% too large with Pr or Nd and 1 to 2% too small with Dy to Tm, against 0.5% too large with Y, La or Lu."], "values": {"volume_Å3_per_atom": 23.15, "density_g_per_cm3": 8.75, "formation_energy_eV_per_atom": -1.79, "band_gap_eV": 0.0, "magnetic_order_without_4f_moments": "none"}, "structure": {"cell": {"a": 5.7}, "sites": [["Tm", "4a", 0, 0, 0], ["As", "4b", 0.5, 0.5, 0.5]], "relaxed_in": "r²SCAN+D4", "starting_structure": "a measured one from the Crystallography Open Database", "before_relaxation": {"space_group": "Fm-3m", "cell": {"a": 5.711}, "sites": [["Tm", "4a", 0, 0, 0], ["As", "4b", 0.5, 0.5, 0.5]]}}, "measured": ["Measured at an unlisted temperature: a = 5.711 Å (Wyckoff, Crystal Structures, volume 1, 1963; COD 9008750). The relaxed volume is 0.6% smaller."], "notes_on_the_results": {"notes": ["Relaxed TmAs: space group Fm-3m, 2 atoms in the primitive cell, 23.15 Å³ per atom, 8.75 g/cm³", "Neighbours: Tm has 6 As at 2.85 Å [TmAs₆ octahedron]. As has 6 Tm at 2.85 Å.", "Formation energy: −1.790 eV per atom, from hcp Tm (space group P6_3/mmc, with weak ferromagnetic 5d moments in r²SCAN+D4) and grey As (space group R-3m).", "Magnetism: no moments. No lower state came from starting with parallel spins. Tm's 4f moment is left out, since its 4f electrons are held in the core.", "Band gap (r²SCAN+D4): none, so it is a metal. Its electrons could fill whole bands, but these overlap the next by at least 0.75 eV. The density of states at the Fermi level, averaged over about 0.1 eV, is 0.08 per eV per atom."]}, "run_times": {"this_calculation": ["Our DFT code, r²SCAN+D4 single point, 4 runs (2 atoms): from 1 s (11×11×11 k-mesh, light settings) to 3 s (11×11×11 k-mesh, spin-polarised, light settings) on 4 vCPUs (AMD EPYC), summing to 8 s.", "Our DFT code, r²SCAN+D4 relaxation, 2 runs (2 atoms): 9 s (2,000 k-points, 6 steps) and 16 s (17×17×17 k-mesh, 4 steps) on 4 vCPUs.", "Our DFT code, r²SCAN+D4 single point with band energies (2 atoms, 1,024 k-points, bands at 145 k-points): 2 s on 4 vCPUs (AMD EPYC).", "Together these used 2.3 vCPU-minutes."]}}